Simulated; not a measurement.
{"formula": "Cs3TlZn2Br8", "space_group": "P-3m1", "property": "effective masses", "method": {"name": "r²SCAN+rVV10 without spin–orbit coupling or phonons, as the bare bands' conductivity masses, averaged over each edge's carriers at 300 K", "program": "The DFT code and BoltzTraP2 26.3.1", "known_error": "Without spin–orbit coupling, masses in compounds of Tl, Pb, Bi, Po or At can be far off, and in our tests on two lead chalcogenides were about four times the measured ones or more."}, "notes": ["A carrier's mass is the harmonic mean over directions.", "The distance to the next band is the least at one k-point, among the states within 0.1 eV of the edge.", "Spin–orbit coupling on its heavy atoms can change the masses markedly.", "The remaining notes are on the crystal's structure and ground state.", "Without spin–orbit coupling, the gap in r²SCAN+rVV10 of a halide of Tl or Pb is typically about 10% too narrow.", "With spin–orbit coupling a gap in r²SCAN+rVV10 is usually too narrow, so it needn't be nearer the real one than the gap without."], "values": {"electron_mass_mₑ": 0.46, "electron_masses_by_direction_mₑ": {"in the ab plane": 0.32, "along c": 4.0}, "electron_density_of_states_mass_mₑ": 0.77, "effective_density_of_conduction_states_at_300_K_per_cm3": 1.7e+19, "conduction_bottom_at": "A", "distance_to_the_next_conduction_band_eV": 0.67, "hole_mass_mₑ": 2.9, "hole_masses_by_direction_mₑ": {"in the ab plane": 2.3, "along c": 6.3}, "hole_density_of_states_mass_mₑ": 4.6, "effective_density_of_valence_states_at_300_K_per_cm3": 2.4e+20, "valence_top_at": "K", "distance_to_the_next_valence_band_eV": 0.46}, "structure": {"cell": {"a": 7.791, "c": 10.099}, "sites": [["Cs", "1a", 0, 0, 0], ["Cs", "2d", "1/3", "2/3", 0.3831], ["Tl", "1b", 0, 0, 0.5], ["Zn", "2d", "1/3", "2/3", 0.8098], ["Br", "2d", "1/3", "2/3", 0.0408], ["Br", "6i", 0.1714, 0.8286, 0.7069]], "relaxed_in": "r²SCAN+rVV10", "starting_structure": "a calculated one from the Alexandria database"}, "ground_state": {"method": "r²SCAN+rVV10", "program": "dft", "energy_above_hull_meV_per_atom": 49, "magnetic_order": "none"}, "run_times": {"this_property": ["r²SCAN+rVV10 single point with band energies, 6 runs (14 atoms, 18 k-points): from 6 s (bands at 19 k-points) to 36 s (bands at 320 k-points) on 16 vCPUs, summing to 2.0 min.", "BoltzTraP2, band interpolation and Boltzmann transport (14 atoms, 2 bands, 187 irreducible k-points): 5 s on 4 vCPUs (Intel Xeon).", "Together these used 33 vCPU-minutes."]}}